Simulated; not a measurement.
{"formula": "Tl5Cu14Se10", "space_group": "C2/m", "property": "electric field gradients and quadrupole couplings", "method": {"name": "r²SCAN", "program": "dft", "known_error": "In our tests on 74 crystals, 83 quadrupole couplings of various elements lay typically 10% from the measured ones, and within 25% four times in five, though small ones can be far off."}, "notes": ["The gradients are for atoms at rest. Vzz is the tensor's principal value of largest size. A coupling is the size of eQVzz/h, for the isotope's tabulated quadrupole moment Q (Stone, IAEA, INDC(NDS)-0833, 2021). A site's number counts its element's sites in the structure's order.", "Spin–orbit coupling is left out, which can move the gradients at and beside Tl. In our tests it moved some heavy elements' by next to nothing, and Bi's in Bi₂Se₃ by over half.", "We haven't compared a gradient at Tl1, Tl2 and Tl3 with measurement, so the known error doesn't cover it."], "caution": "Some of these results are doubtful; see the notes after them.", "structure": {"cell": {"a": 18.47, "b": 3.893, "c": 18.451, "beta": 118.82}, "sites": [["Tl", "2a", 0, 0, 0], ["Tl", "4i", 0.1122, 0, 0.5991], ["Tl", "4i", 0.2234, 0, 0.1772], ["Cu", "4i", 0.0259, 0, 0.2168], ["Cu", "4i", 0.0893, 0, 0.3792], ["Cu", "4i", 0.1896, 0, 0.9507], ["Cu", "4i", 0.3044, 0, 0.532], ["Cu", "4i", 0.3652, 0, 0.6858], ["Cu", "4i", 0.4218, 0, 0.1277], ["Cu", "4i", 0.4785, 0, 0.2816], ["Se", "4i", 0.1125, 0, 0.794], ["Se", "4i", 0.226, 0, 0.3845], ["Se", "4i", 0.3354, 0, 0.9813], ["Se", "4i", 0.429, 0, 0.8317], ["Se", "4i", 0.4548, 0, 0.5709]], "relaxed_in": "r²SCAN", "starting_structure": "a measured one from the Crystallography Open Database"}, "values": {"sites": {"Tl1": {"Vzz_1e21_V_per_m2": -2.46, "asymmetry": 0.66}, "Tl2": {"Vzz_1e21_V_per_m2": -3.87, "asymmetry": 0.8}, "Tl3": {"Vzz_1e21_V_per_m2": 1.33, "asymmetry": 0.34}, "Cu1": {"Vzz_1e21_V_per_m2": 4.16, "asymmetry": 0.51, "Vzz_axis": "at 76° to its shortest bond (to Se)", "isotope": "63Cu", "quadrupole_coupling_size_MHz": 22.1, "highest_NQR_line_MHz": 11.5}, "Cu2": {"Vzz_1e21_V_per_m2": 4.18, "asymmetry": 0.43, "Vzz_axis": "at 78° to its shortest bond (to Se)", "isotope": "63Cu", "quadrupole_coupling_size_MHz": 22.2, "highest_NQR_line_MHz": 11.4}, "Cu3": {"Vzz_1e21_V_per_m2": 0.85, "asymmetry": 0.31, "Vzz_axis": "along c", "isotope": "63Cu", "quadrupole_coupling_size_MHz": 4.51, "highest_NQR_line_MHz": 2.29}, "Cu4": {"Vzz_1e21_V_per_m2": -2.35, "asymmetry": 0.63, "Vzz_axis": "at 19° to its shortest bond (to Se)", "isotope": "63Cu", "quadrupole_coupling_size_MHz": 12.5, "highest_NQR_line_MHz": 6.66}, "Cu5": {"Vzz_1e21_V_per_m2": 4.27, "asymmetry": 0.39, "Vzz_axis": "at 80° to its shortest bond (to Se)", "isotope": "63Cu", "quadrupole_coupling_size_MHz": 22.7, "highest_NQR_line_MHz": 11.6}, "Cu6": {"Vzz_1e21_V_per_m2": -2.76, "asymmetry": 0.67, "Vzz_axis": "at 30° to its shortest bond (to Se)", "isotope": "63Cu", "quadrupole_coupling_size_MHz": 14.7, "highest_NQR_line_MHz": 7.88}, "Cu7": {"Vzz_1e21_V_per_m2": 3.81, "asymmetry": 0.33, "Vzz_axis": "at 82° to its shortest bond (to Se)", "isotope": "63Cu", "quadrupole_coupling_size_MHz": 20.3, "highest_NQR_line_MHz": 10.3}, "Se1": {"Vzz_1e21_V_per_m2": 4.97, "asymmetry": 0.74}, "Se2": {"Vzz_1e21_V_per_m2": 5.93, "asymmetry": 0.38}, "Se3": {"Vzz_1e21_V_per_m2": -3.52, "asymmetry": 0.27}, "Se4": {"Vzz_1e21_V_per_m2": 8.08, "asymmetry": 0.39}, "Se5": {"Vzz_1e21_V_per_m2": 7.51, "asymmetry": 0.7}}}, "ground_state": {"method": "r²SCAN", "program": "dft", "energy_above_hull_meV_per_atom": 15, "magnetic_order": "none"}, "notes_on_the_results": {"notes": ["At Cu3, a coarser mesh of k-points changes the gradient by 8%.", "By Löwdin's projections, Cu1's d orbitals hold 9.80 electrons, and dxy + dx²−y² − (dxz + dyz)/2 − dz² is −0.03, with z along the axis of Vzz; Cu2's d orbitals hold 9.81 electrons, and dxy + dx²−y² − (dxz + dyz)/2 − dz² is −0.03, with z along the axis of Vzz; Cu5's d orbitals hold 9.79 electrons, and dxy + dx²−y² − (dxz + dyz)/2 − dz² is −0.02, with z along the axis of Vzz. These counts move charge from anions to cations, so they compare only between sites with like neighbours, and to about 0.03 electron. A positive imbalance makes Vzz more positive, but uneven p orbitals, which aren't counted, often outweigh it.", "At Tl1, Tl2, Tl3, Se1, Se2, Se3, Se4 and Se5, a coarser mesh of k-points may change the gradient by up to a quarter, or by 0.04 × 10²¹ V/m² where it is small.", "The remaining notes are on the crystal's structure and ground state.", "The ground state's Fermi level lies about 0.2 eV below a gap of about 0.3 eV, with 1 hole between them for every 29 atoms."]}, "run_times": {"this_property": ["r²SCAN single point with electric field gradients, 2 runs (29 atoms): 51 s (135 k-points) and 2.4 min (225 k-points) on 16 vCPUs (Intel Xeon).", "r²SCAN single point (29 atoms, 225 k-points): 2.2 min on 16 vCPUs (Intel Xeon).", "Together these used 87 vCPU-minutes."]}}